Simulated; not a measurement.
{"film": "amorphous In–Ga oxide (In:Ga = 1:1)", "defect": "an oxygen vacancy", "method": "Plane-wave PAW DFT in VASP 6.6.1, with the potentials In_d, Ga_d_GW, Zn, O and H, at 450 eV, in a periodic amorphous cell of about 72 metal atoms, made self-consistent at the one k-point (¼, ¼, ¼). Each run begins with a rough one in PBEsol, which in a charged cell gives a BRMIX warning, as it starts from neutral atoms. Every run is a single point at a structure that r²SCAN relaxed in our DFT code, in a cell that a learned potential had quenched. A defect's structure is a minimum from a search about one site. It needn't be the lowest there, nor its charge the stable one. The cell has one defect for about 100 O, and a uniform background cancels any charge. Its O are matched to the perfect film's by the least movement, which also names any vacant site, and a distance from the defect is from the nearest of that site and its H. r²SCAN and LAK are meta-GGAs, and HSE06 is a screened hybrid. A shift is a core electron's binding energy, as XPS sees it, less its element's mean in the perfect cell. An initial-state shift has no hole, and is that of the depth of r²SCAN's 1s level, for the metals too. A shift with the hole comes from the cost in total energy of taking an electron from one atom's O 1s, In 3d, Ga 2p or Zn 2p shell and out of the cell, while the valence electrons relax, without spin, and the atoms and the other core electrons are held. That cost less the 1s level's depth is set against its mean over eight O, or two atoms of that metal, drawn at random from the perfect cell, and the difference is added to the initial-state shift. A defect's cell is aligned with the perfect one on the levels of the half of the atoms that lie furthest from the defect. The atoms described are any hydroxyl's O, the nearest metal to any H on metal and, where electrons are trapped, the nearby metal or pair of metals whose spheres gain most s electrons in r²SCAN. Beside an H, those must also match the metals that hold the electrons in our DFT code. If that leaves no O or no metal, the most changed one is added, which is that within 4 Å whose 1s level the defect moves most, up or down. In, Ga and Zn count as bonded to O within 2.65, 2.35 and 2.5 Å, and to H within 2.45, 2.2 and 2.25, and H to O within 1.3.", "film's_making": "The film is modelled by 8 cubic, periodic and stoichiometric cells of 180 atoms, with no surface and no hydrogen of their own. A learned potential cooled each from a melt, at 10 K/ps from 1,900 to 700 K, at no pressure. r²SCAN relaxed the cells to zero pressure, though a cube keeps a shear stress of about 1 GPa, and aged them: it put a vacancy (neutral, and +2) or a proton at each O, or a hydride beside each metal atom, relaxed, undid that and relaxed again, and kept any form that was over 0.04 eV lower with no O–O or metal–metal bond. A wider search can still find lower ones. A sputtered or ALD film isn't made so, and its structure may differ.", "known_errors": "An initial-state shift can have the wrong sign beside a defect: in our first 450 or so defects, r²SCAN's hole added 0.4 to 1.0 eV at a hydroxyl, and took 0.3 to 1.0 eV from a metal with trapped electrons, 0.2 ± 0.1 from a hydride's metal and 0.1 ± 0.2 from an O beside a vacancy. Beside a charged defect that was alone, with no free carriers, the shifts would be roughly 0.2 eV higher for each positive charge and lower for each negative one, which can be 100% of them, and that isn't added. The few drawn atoms leave the zero of the shifts with a hole unsure by about 0.04 eV, or 8% of a shift of 0.5 eV. In five defects' cells, a cutoff of 600 eV or four k-points moved r²SCAN's shifts by at most 0.01 eV, or 2% of their mean size. Between gases, such shifts were within about 5% of those of PySCF with all electrons, though each metal had only two or three gases. No larger cell was tried, and no second code has repeated a film.", "lab_check": "Against hydroxyls' measured O 1s shifts in eight crystalline hydroxides and oxyhydroxides, r²SCAN's were 14% (0.16 eV) off on average, mostly too small, which passes our bar of 25%. LAK's and HSE06's were 12% off. In amorphous InGaZnO₄, ZnGa₂O₄ and ZnAl₂O₄, seven separations of O 1s from a metal's line, less the same in that metal's own oxide, were 92% (0.23 eV) off in r²SCAN, which misses that bar, though the sources themselves scatter by 0.1 to 0.3 eV. The shifts of metal–metal bonds in GaSe and InSe had the right sign and were 33% too small, but are too few for a test. No shift at a vacancy or a hydride was checked.", "series": "XPS shifts: oxygen vacancies in amorphous In–Ga oxide (In:Ga = 1:1)", "cell": {"name": "cell 5, site 99", "atoms_with_no_defect": "In36 Ga36 O108", "side_Å": 13.21, "film's_density_g/cm³": 6.02}, "charge": "0", "metals_about_the_vacant_site_in_the_perfect_film": "Ga3", "atoms_within_4_Å_of_the_defect_or_described_below,_by_their_numbers_in_this_cell,_xyz_in_Å": "the vacant site: 0.00 0.00 0.00; Ga 67: -0.38 -0.52 -1.24; Ga 43: -0.47 -1.48 1.02; O 175: 0.29 1.18 -1.51; Ga 57: 1.66 1.63 -0.33; O 112: 2.59 0.09 -0.13; O 131: -2.18 -0.18 -1.89; O 142: -2.38 -1.49 1.02; O 72: 0.41 -1.75 -2.39; O 149: 1.04 2.66 1.05; O 117: -0.04 -1.47 2.91; O 130: 0.12 -3.29 0.71; O 118: -0.47 1.26 3.13; O 166: -2.81 1.86 0.59; In 20: -3.44 -0.03 -0.17; Ga 69: 1.20 2.09 2.81; Ga 70: 0.22 2.93 -2.43; O 162: 2.77 1.11 2.49; O 94: 2.04 2.91 -1.64; O 169: -1.72 2.70 -2.32; O 99: 2.53 -2.41 1.86", "atoms": [{"line": "O 1s of atom 94", "is": "the most changed O within 4 Å", "neighbours_(and_how_many_O_each_metal_has)": "Ga at 1.87 Å (4 O), Ga at 1.99 Å (5 O), In at 2.06 Å (4 O)", "from_the_defect_Å": 3.91, "in_the_perfect_film": "Ga at 1.88 Å (4 O), Ga at 1.91 Å (5 O), In at 2.16 Å (5 O)", "moved_from_there_Å": 0.66, "initial-state_shift_in_r²SCAN_eV": -0.36, "of_which_the_change_from_the_perfect_film_eV": -0.68, "shift_with_the_hole_eV": {"r²SCAN": -0.26, "LAK": -0.28, "HSE06": -0.27}}, {"line": "Ga 2p of atom 43", "is": "a metal with a share of the trapped electrons", "neighbours": "O at 1.91, 1.93 and 1.94 Å; nearest metal Ga at 2.45 Å", "from_the_defect_Å": 1.86, "in_the_perfect_film": "O at 1.85, 1.86, 1.87 and 1.89 Å; nearest metal Ga at 3.13 Å", "moved_from_there_Å": 0.19, "s_electrons_gained_in_r²SCAN": 0.13, "initial-state_shift_in_r²SCAN_eV": -0.06, "of_which_the_change_from_the_perfect_film_eV": -0.44, "shift_with_the_hole_eV": {"r²SCAN": -0.46, "LAK": -0.48, "HSE06": -0.5}}, {"line": "Ga 2p of atom 67", "is": "a metal with a share of the trapped electrons", "neighbours": "O at 1.85, 1.87 and 1.94 Å; nearest metal Ga at 2.45 Å", "from_the_defect_Å": 1.4, "in_the_perfect_film": "O at 1.81, 1.85, 1.86 and 1.88 Å; nearest metal Ga at 2.83 Å", "moved_from_there_Å": 0.58, "s_electrons_gained_in_r²SCAN": 0.06, "initial-state_shift_in_r²SCAN_eV": -0.36, "of_which_the_change_from_the_perfect_film_eV": -0.13, "shift_with_the_hole_eV": {"r²SCAN": -0.79, "LAK": -0.83, "HSE06": -0.84}}], "other_atoms_within_4_Å": {"columns": "the atom (and its neighbours), its distance from the defect in Å, its initial-state shift in r²SCAN, and the change in that from the perfect film, in eV", "rows": ["O 175 (Ga3, was InGa3) 1.94 -0.48 -0.04", "Ga 57 (4 O) 2.35 -0.48 -0.47", "O 112 (In2Ga) 2.60 -0.28 0.13", "O 131 (In2Ga2) 2.89 0.06 0.03", "O 142 (InGa2) 2.99 0.08 -0.28", "O 72 (In2Ga) 2.99 -0.41 -0.20", "O 149 (InGa2) 3.04 -0.28 -0.03", "O 117 (Ga3) 3.26 0.22 -0.22", "O 130 (In2Ga) 3.37 0.07 -0.38", "O 118 (InGa2) 3.41 -0.05 0.01", "O 166 (In2Ga) 3.42 0.37 0.02", "In 20 (5 O) 3.45 0.36 -0.06", "Ga 69 (4 O) 3.70 -0.16 -0.02", "Ga 70 (5 O) 3.81 -0.17 0.06", "O 162 (In2Ga) 3.88 -0.44 0.02", "O 169 (Ga3) 3.95 0.20 0.08", "O 99 (In2Ga) 3.96 -0.03 -0.12"]}, "initial-state_shifts_in_r²SCAN_of_the_cell's_107_O": {"mean_change_from_the_perfect_film_of_the_14_within_4_Å_eV": -0.12, "greatest_eV": {"here": 0.97, "at_the_same_sites_in_the_perfect_film": 0.98}, "number_over_+0.8_eV": {"here": 1, "at_the_same_sites_in_the_perfect_film": 2}}, "mean_seconds_for_one_hole_on_16_vCPUs,_with_the_last_two_starting_from_r²SCAN's_orbitals": {"the start in PBEsol": 316, "r²SCAN": 427, "LAK": 639, "HSE06": 2988}, "run_times": ["r²SCAN ground state, with core levels and field gradients, in VASP, 2 runs (179 to 180 atoms): 792 to 884 s each on 16 vCPUs (AMD EPYC, Intel Xeon).", "single points with a core hole in r²SCAN, then LAK, then HSE06, in VASP, 3 runs (179 atoms): 3,860 to 5,028 s each on 16 vCPUs (AMD EPYC, Intel Xeon).", "LAK ground state, with core levels and field gradients, in VASP (179 atoms): 888 s on 16 vCPUs (Intel Xeon).", "HSE06 ground state, with core levels and field gradients, in VASP (179 atoms): 2,265 s on 16 vCPUs (AMD EPYC)."]}